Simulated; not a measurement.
{"formula": "Tl3Zn2PdF9", "space_group": "P-3m1", "property": "relaxed structure and formation energy", "method": {"name": "r²SCAN", "program": "our DFT code", "known_error": "On oxides and halides in our tests, it missed measured formation enthalpies by 0.07 eV per atom and volumes by 1% on average. Its competing phases and elements may have used any of our builds. Put on one zero, their energies agreed within 0.13 meV per atom in nine of ten, but about one magnetic run in fifty ended in another state."}, "notes": ["A learned potential took the relaxation's first steps, and DFT finished it. No distortion of lower symmetry was looked for, except any that an order of spins or orbitals brings, so the crystal may be unstable against one.", "The values with spin–orbit coupling rest on a further run, with no atom moved and the spins started along c. All the others leave it out. In our tests on six compounds, our DFT code and VASP differed by 0.01 eV per atom on average in the coupling's effect on the formation energy.", "The hull is built from a list of measured and predicted phases of these elements, in the same method. Most of those were relaxed by a learned potential and then loosely by DFT, which in a few left the potential's cell as it was.", "In our tests the cohesive energies of 22 transition metals missed by 0.4 eV per atom on average, and a compound carries its elements' errors in proportion.", "Without spin–orbit coupling, which lowers free atoms of Tl, Pb, Bi and Po, the cohesive energy is too high.", "A label such as Tl1 counts that element's sites, in the structure's order.", "Our list of phases has no other structure of this formula, so none was compared.", "Its gap is called direct or indirect in the zone of the magnetic cell, which is twice as large as the crystal's primitive cell and folds its bands.", "r²SCAN can choose the wrong magnetic order, or give one to a crystal that really has none."], "caution": "Some of these results are doubtful; see the notes after them.", "structure": {"cell": {"a": 5.908, "c": 7.256}, "sites": [["Tl", "1a", 0, 0, 0], ["Tl", "2d", "1/3", "2/3", 0.337], ["Zn", "2d", "1/3", "2/3", 0.8432], ["Pd", "1b", 0, 0, 0.5], ["F", "3e", 0.5, 0, 0], ["F", "6i", 0.1731, 0.8269, 0.6769]], "relaxed_in": "r²SCAN", "before_relaxation": {"source": "a calculated one from the Alexandria database", "space_group": "P-3m1", "cell": {"a": 6.017, "c": 7.393}, "sites": [["Tl", "1a", 0, 0, 0], ["Tl", "2d", "1/3", "2/3", 0.3381], ["Zn", "2d", "1/3", "2/3", 0.8429], ["Pd", "1b", 0, 0, 0.5], ["F", "3e", 0.5, 0, 0], ["F", "6i", 0.1726, 0.8274, 0.6767]]}}, "values": {"formation_energy_eV_per_atom": -2.118, "energy_above_hull_meV_per_atom": 6, "cohesive_energy_eV_per_atom": 3.53, "band_gap_eV": 1.89, "gap_is_direct": false, "least_direct_gap_eV": 1.97, "density_g_per_cm3": 7.73, "volume_Å3_per_atom": 14.62, "magnetic_order": "antiferromagnetic", "kind_of_order_is_decided_in_this_method": true, "net_moment_μB_per_formula_unit": 0.0, "formation_energy_with_spin_orbit_eV_per_atom": -2.079, "band_gap_with_spin_orbit_eV": 1.86, "dimensions_of_bonding": 3, "is_polar": false, "nearest_neighbours_Å": {"Zn–F": 2.04, "Pd–F": 2.19, "Tl–F": 2.94}, "neighbours": {"Tl1": "12 F (6 at 2.94 and 6 at 2.95 Å) [TlF₁₂ cuboctahedron]", "Tl2": "12 F (9 at 2.96 and 3 at 2.98 Å) [TlF₁₂ cuboctahedron]", "Zn": "6 F (3 at 2.04 and 3 at 2.05 Å) [ZnF₆ octahedron]", "Pd": "6 F at 2.19 Å [PdF₆ octahedron]", "F1": "2 Zn at 2.05 Å (180° apart) and 4 Tl (2 at 2.95 and 2 at 2.98 Å)", "F2": "1 Zn at 2.04 Å, 1 Pd at 2.19 Å (Zn–F–Pd 180°) and 4 Tl (1 at 2.94 and 3 at 2.96 Å)"}, "shortest_distances_of_other_pairs_Å": {"Tl–Zn": 3.58, "Tl–Pd": 3.61}, "lowest_mixture_of_other_formulas": [{"formula": "TlZnF3", "space_group": "Pm-3m", "share_of_atoms": 0.667, "formation_energy_eV_per_atom": -2.348, "structure_is_from": "the Materials Project"}, {"formula": "TlPdF3", "space_group": "Pm-3m", "share_of_atoms": 0.333, "formation_energy_eV_per_atom": -1.678, "structure_is_from": "the Materials Project"}], "energy_above_that_mixture_meV_per_atom": 6}, "notes_on_the_results": {"notes": ["Through its 12 F, Tl1 shares faces with 6 Tl, 6 Zn and 2 Pd, and corners with 12 Tl. Through its 12 F, Tl2 shares faces with 6 Tl, 5 Zn and 3 Pd, and corners with 12 Tl. Through its 6 F, Zn shares faces with 8 Tl, and corners with 3 Zn (Zn–F–Zn 180°) and 3 Pd. Through its 6 F, Pd shares faces with 8 Tl, and corners with 6 Zn.", "The formation energy is relative to hcp Tl, hcp Zn, fcc Pd (ferromagnetic in r²SCAN, unlike the real metal; the moments lower that metal by about 10 meV per Pd atom) and F₂ molecules.", "A non-collinear magnetic order, of which none was calculated, is likely to be lower.", "Without a U, the gap in r²SCAN of a compound with moments on an open d shell can be several times too narrow."]}, "run_times": {"relaxation_and_ground_state": ["The learned potential PET-MAD, first guess at the structure, which DFT may not use (15 atoms): 20 s on 4 vCPUs (AMD EPYC).", "Our DFT code, r²SCAN single point, 4 runs: from 10 s (15 atoms, 4×4×4 k-mesh, light settings) to 32 s (30 atoms, 32 k-points, spin-polarised, light settings) on 4 vCPUs (Intel Xeon), summing to 76 s.", "Our DFT code, r²SCAN single point, 2 runs (30 atoms, 32 k-points, spin-polarised, light settings): 12 to 13 s each on 16 vCPUs (Intel Xeon).", "Our DFT code, r²SCAN relaxation, 4 runs (spin-polarised): from 12 s (15 atoms, 240 k-points, 2 steps) to 46 s (30 atoms, 144 k-points, 4 steps) on 16 vCPUs (Intel Xeon), summing to 83 s.", "Our DFT code, r²SCAN single point with band energies, 4 runs (30 atoms, spin-polarised): from 18 s (24 k-points, bands at 10 k-points) to 76 s (144 k-points, bands at 75 k-points) on 16 vCPUs (Intel Xeon), summing to 3.1 min.", "Our DFT code, r²SCAN+SOC single point with band energies (30 atoms, 24 k-points, bands at 10 k-points): 60 s on 16 vCPUs (Intel Xeon).", "Together these used 1.7 vCPU-hours."]}}